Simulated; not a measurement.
{"material": "amorphous As₃₀Se₅₉Te₁₁", "family": "selector and phase-change alloys", "design": {"base": "Se", "second": "Te", "second_percent": 11, "third": "As", "third_percent": 30, "fourth": null, "fourth_percent": 0}, "nominal_atomic_percent": {"As": 30.0, "Se": 59.0, "Te": 11.0}, "method": "One cell of this glass, which learned potentials quenched from the melt and DFT then relaxed. One cell's values scatter about the glass's. The melts were cooled under a load, which was chosen to bring six trial glasses near their measured densities. So fast a quench leaves more disorder than a real glass has, and the composition may really crystallise or unmix. VASP then calculated the cells in r²SCAN+rVV10 at one k-point, without spin. A cell counts as relaxed if no force is over 0.15 eV/Å. A learned potential proposes how the ions follow a strain or a field, and directions in which it slides are pinned. That can leave one cell's modulus a fifth too high. The moduli are Voigt's averages, an upper bound. Neighbours are counted within 0.4 Å of the sum of their covalent radii but not across four-membered rings, and their means are over the atoms. The mean bond length averages each kind of bond's median. The formation energy is from the elements' crystals and molecules, whose runs had their own cutoff and k-meshes, with no correction. The electrons' responses are plain r²SCAN's. The spectrum is of independent electrons on a finer mesh, with the empty bands raised by HSE06's shift. Tauc's line is fitted where α is 100,000 to 400,000 per cm. The index is at 1550 nm, from that spectrum alone. The index leaves out the defects' absorption, below the Tauc gap or under 0.25 eV in r²SCAN. A nearly gapless cell's index can be a fifth from the others'.", "check_against_measurements": {"summary": "Against measurements on chalcogenide films and glasses, this method's mean error, and its root-mean-square error in a change, were: density 3% low and 4% (32 cases, and 1 with no value); Young's modulus 14% low and 20% (32 cases); index 7% high and 11% (18 cases); dielectric constant κ 4% high and 24% (8 cases, and 2 with no value); Tauc gap 22% low and 29% (27 cases). Over amorphous materials of all sorts, they were 1% high and 2% for 50 bond lengths, and 1% high and 13% for 53 coordination numbers. Between like materials the Tauc gap did no better than predicting no change. There were too few cases to judge dielectric constant κ. No formation energy or thermal conductivity was compared.", "properties": {"density": {"bar": "met", "least_change_taken_as_resolved": "10%"}, "Young's modulus": {"bar": "missed, with an error in a change of 20%, against a bar of 13% and 44% for predicting no change", "least_change_taken_as_resolved": "22%"}, "refractive index": {"bar": "missed, with an error in a change of 11%, against a bar of 3.5% and 22% for predicting no change", "least_change_taken_as_resolved": "13%"}, "mean bond length": {"bar": "missed, with an error in a change of 2.7% among films, against a bar of 2% and 22% for predicting no change", "least_change_taken_as_resolved": "4%"}, "mean coordination number": {"bar": "missed, with an error in a change of 13% (15% among films), against a bar of 10% and 69% for predicting no change", "least_change_taken_as_resolved": "17%"}}, "failed": {"Tauc gap, between like materials": "an error in a change of 29%, against a bar of 9% and 24% for predicting no change"}}, "atoms_in_the_cell": {"As": 30, "Se": 59, "Te": 11}, "density_g_per_cm3": 4.552, "youngs_modulus_gpa": 16.487, "mean_coordination": 2.32, "mean_bond_length_angstrom": 2.453, "formation_energy_ev_per_atom": -0.006, "bulk_modulus_gpa": 13.351, "shear_modulus_gpa": 6.369, "failures": [], "structure_from_the_learned_potential": {"cubic_cell_side_angstrom": 14.394, "positions_angstrom": {"As": [[11.873, 5.334, 12.017], [3.697, 13.793, 2.703], [4.413, 7.102, 4.971], [3.591, 9.652, 8.457], [10.989, 3.511, 1.064], [10.084, 1.362, 5.607], [8.325, 12.16, 12.871], [5.526, 1.704, 5.025], [4.624, 1.372, 10.464], [12.647, 5.583, 3.396], [9.845, 1.248, 9.207], [14.371, 9.137, 8.57], [8.542, 6.3, 8.576], [0.517, 7.731, 5.192], [1.79, 4.76, 13.701], [0.141, 2.263, 3.202], [10.366, 12.505, 7.522], [10.329, 12.294, 1.399], [9.303, 5.061, 5.05], [5.757, 8.449, 14.039], [1.665, 10.002, 0.617], [13.361, 8.554, 11.516], [13.594, 13.624, 1.122], [13.279, 0.041, 6.864], [6.666, 7.679, 5.924], [5.894, 10.335, 10.863], [1.206, 3.122, 7.39], [3.59, 1.474, 14.012], [11.092, 10.597, 4.517], [1.561, 4.905, 10.272]], "Se": [[8.862, 3.227, 14.264], [13.879, 5.87, 6.307], [4.376, 11.696, 1.627], [5.13, 5.134, 3.756], [9.297, 11.912, 3.577], [12.456, 7.274, 13.342], [0.106, 4.49, 2.224], [6.262, 8.097, 11.733], [12.033, 1.724, 8.283], [2.727, 12.009, 14.285], [3.455, 10.44, 10.741], [5.091, 0.866, 1.389], [2.29, 1.338, 6.153], [11.394, 0.096, 1.634], [10.683, 6.993, 5.697], [1.207, 4.482, 5.432], [5.432, 13.746, 4.405], [8.113, 4.95, 10.531], [2.084, 6.751, 0.674], [12.758, 12.346, 7.893], [10.928, 1.932, 11.264], [6.009, 11.514, 12.95], [12.466, 3.61, 13.579], [6.332, 10.052, 6.088], [9.459, 10.035, 13.346], [0.422, 2.902, 11.263], [3.302, 3.591, 0.762], [2.52, 8.384, 13.399], [11.089, 3.44, 4.811], [7.384, 2.568, 3.7], [6.231, 7.049, 8.2], [12.504, 10.881, 2.631], [8.62, 4.296, 7.242], [2.986, 10.604, 5.36], [0.416, 1.321, 1.012], [5.502, 1.986, 12.618], [8.798, 0.728, 3.651], [4.336, 8.709, 3.195], [11.946, 0.039, 4.863], [9.799, 10.176, 7.649], [1.979, 7.842, 8.36], [0.643, 13.442, 4.7], [5.845, 6.04, 14.304], [3.068, 3.997, 8.651], [13.876, 10.425, 14.073], [6.809, 1.285, 6.999], [13.576, 7.78, 3.136], [9.696, 13.238, 9.686], [3.316, 5.23, 11.887], [8.102, 13.152, 0.63], [6.313, 14.071, 10.168], [12.97, 13.82, 13.178], [2.387, 11.487, 7.489], [2.518, 2.271, 3.972], [13.568, 9.37, 6.317], [9.431, 1.339, 13.014], [10.859, 5.836, 1.661], [9.785, 8.536, 4.12], [2.898, 14.185, 11.072]], "Te": [[5.552, 13.579, 7.81], [12.835, 7.125, 9.375], [9.389, 9.576, 10.103], [8.18, 8.892, 0.813], [6.532, 10.109, 3.541], [0.104, 12.054, 12.176], [6.988, 5.873, 2.173], [0.871, 0.805, 9.92], [0.791, 11.116, 3.876], [11.776, 10.67, 11.019], [9.452, 6.297, 12.245]]}}, "structure_relaxed_by_dft": {"cubic_cell_side_angstrom": 14.473, "positions_angstrom": {"As": [[11.978, 4.993, 11.673], [3.209, 14.394, 2.814], [4.565, 7.264, 4.966], [3.761, 9.797, 8.734], [10.752, 3.538, 0.722], [10.2, 1.468, 5.531], [7.738, 12.549, 13.263], [5.707, 1.26, 5.677], [4.851, 1.398, 10.525], [12.408, 5.67, 2.944], [9.843, 0.966, 9.179], [0.227, 9.127, 8.17], [8.749, 6.345, 8.543], [0.28, 7.766, 4.403], [1.908, 5.058, 13.988], [0.063, 2.489, 3.234], [10.565, 12.463, 7.504], [10.12, 12.346, 1.548], [9.455, 5.101, 5.151], [6.02, 8.319, 14.381], [1.144, 9.974, 0.752], [13.709, 8.315, 11.012], [13.459, 13.685, 1.338], [13.338, 0.159, 6.995], [6.867, 7.826, 5.855], [5.619, 10.549, 11.405], [1.092, 3.5, 7.447], [3.4, 1.658, 13.926], [11.12, 10.629, 4.608], [1.506, 4.774, 10.572]], "Se": [[8.666, 3.28, 13.934], [13.764, 5.971, 5.678], [3.364, 11.932, 2.255], [5.274, 5.295, 3.781], [9.276, 12.006, 3.81], [13.334, 6.684, 12.736], [0.02, 4.653, 2.167], [6.284, 8.284, 12.005], [12.091, 1.651, 8.451], [1.975, 12.182, 0.179], [3.225, 10.373, 11.018], [4.787, 0.528, 1.062], [2.138, 1.718, 6.073], [11.214, 0.068, 1.696], [10.818, 7.074, 5.79], [1.584, 5.349, 6.07], [5.032, 13.855, 4.323], [8.202, 5.183, 10.595], [2.768, 6.886, 0.885], [12.965, 12.427, 7.845], [10.819, 1.655, 11.3], [5.515, 11.608, 13.556], [12.428, 3.421, 13.491], [6.582, 10.208, 6.059], [9.128, 10.549, 13.22], [0.655, 2.686, 11.728], [3.342, 3.628, 0.861], [2.553, 8.635, 13.808], [11.229, 3.498, 4.677], [7.174, 2.533, 4.177], [6.453, 7.108, 8.122], [12.576, 11.068, 2.834], [8.862, 4.253, 7.332], [3.377, 10.544, 5.565], [0.141, 1.376, 1.113], [5.41, 2.257, 12.718], [8.806, 0.971, 3.595], [4.423, 8.911, 3.238], [12.049, 0.075, 4.91], [10.239, 10.063, 7.567], [2.29, 7.929, 8.235], [0.987, 13.468, 4.959], [6.433, 5.925, 14.469], [2.963, 3.861, 8.919], [13.634, 10.17, 13.836], [7.353, 14.185, 6.525], [13.165, 7.936, 2.59], [9.878, 13.057, 9.715], [3.298, 5.441, 12.026], [7.873, 13.285, 1.067], [6.712, 14.334, 10.43], [12.844, 13.784, 13.453], [2.614, 11.594, 7.602], [2.453, 2.691, 3.963], [13.949, 9.592, 5.844], [9.282, 1.21, 13.052], [10.763, 5.922, 1.109], [9.843, 8.536, 4.165], [3.237, 14.178, 11.148]], "Te": [[5.801, 13.259, 8.315], [13.162, 7.061, 8.782], [9.458, 9.594, 9.936], [8.461, 9.164, 0.75], [6.758, 10.24, 3.502], [0.005, 12.141, 12.417], [7.359, 5.803, 2.346], [1.064, 0.703, 10.239], [1.302, 11.22, 4.062], [11.895, 10.251, 10.997], [9.81, 6.376, 12.16]]}}, "run_times": ["melt and quench on a learned NEP in LAMMPS, and an anneal on PET-MAD-S 1.6, 6 runs (100 atoms): 790 to 822 s each on 4 vCPUs (Intel Xeon).", "r²SCAN+rVV10 relaxation in VASP, 6 runs (100 atoms): 757 to 1,726 s each on 16 vCPUs (AMD EPYC, Intel Xeon).", "r²SCAN response to a field in VASP, 3 runs (100 atoms): 2,290 to 3,808 s each on 16 vCPUs (AMD EPYC).", "r²SCAN+rVV10 force constants in VASP, 3 runs (100 atoms): 477 to 735 s each on 16 vCPUs (AMD EPYC, Intel Xeon).", "r²SCAN+rVV10 elastic constants in VASP, 6 runs (100 atoms): 897 to 1,566 s each on 16 vCPUs (AMD EPYC).", "HSE06 levels in VASP, 4 runs (100 atoms): 182 to 307 s each on 16 vCPUs (AMD EPYC, Intel Xeon).", "r²SCAN optical spectrum in VASP, 4 runs (100 atoms): 450 to 782 s each on 16 vCPUs (AMD EPYC, Intel Xeon).", "r²SCAN response to a field in VASP, with no result: 142 s on 16 vCPUs (AMD EPYC)."]}